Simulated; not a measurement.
{"formula": "Sr6Cr9O2S22", "space_group": "R-3", "property": "band gap", "method": {"name": "HSE06, without phonons or spin–orbit coupling", "program": "dft", "known_error": "In our tests HSE06 left no gap in two magnets that are measured to have one of about 1 eV or more."}, "notes": ["The calculation keeps the crystal's symmetry, so it could miss a gap that needs orbitals or charges to order, or atoms to pair.", "The remaining notes are on the crystal's structure and ground state.", "Without a U, r²SCAN can turn an insulating sulfide or selenide with moments into a metal, as r²SCAN did GaV₄S₈ in our tests, though most such metals had no gap in HSE06 either.", "r²SCAN can give a metal moments that are too large, or that the real one lacks, and can choose the wrong order."], "caution": "Some of these results are doubtful; see the notes after them.", "values": {"band_gap_eV": 0.0}, "structure": {"cell": {"a": 8.997, "c": 34.511}, "sites": [["Sr", "18f", 0.0285, 0.4011, 0.8887], ["Cr", "3a", 0, 0, 0], ["Cr", "6c", 0, 0, 0.1542], ["Cr", "18f", 0.0473, 0.8165, 0.6656], ["O", "6c", 0, 0, 0.2034], ["S", "6c", 0, 0, 0.3754], ["S", "6c", 0, 0, 0.4698], ["S", "18f", 0.0176, 0.2317, 0.1339], ["S", "18f", 0.0469, 0.8081, 0.2941], ["S", "18f", 0.0446, 0.8057, 0.0377]], "relaxed_in": "r²SCAN", "starting_structure": "a guess, made by putting other elements into another crystal's structure, and relaxing or resizing it with learned potentials"}, "ground_state": {"method": "r²SCAN", "program": "dft", "energy_above_hull_meV_per_atom": 53, "band_gap_eV": 0.0, "magnetic_order": "ferromagnetic", "kind_of_order_is_decided_in_this_method": false}, "notes_on_the_results": {"notes": ["It isn't counted as a half-metal in HSE06: the minority spin has a gap of 1.82 eV, but the Fermi level lies at or beyond its lower edge.", "HSE06's state is the lower of two that were found with the d or f orbitals filled differently, by 11 meV per atom.", "The remaining notes are on the crystal's structure and ground state.", "The magnetic order is undecided, since the lowest states are too close to rank with confidence.", "The Cr ions lie on a symmetry axis and, by a rough count from the net moment, may have their d level partly filled. Uniform strains that split it led to no clearly lower state, but no run started from a Jahn–Teller distortion that alternates from ion to ion. So r²SCAN could have missed a gap that needs such a distortion, or an order of the orbitals or charges.", "The ground state's Fermi level lies about 0.3 eV below a gap of about 1.0 eV, with 5 holes between them for every 39 atoms."]}, "run_times": {"this_property": ["HSE06 single point with band energies (39 atoms, 16 k-points, bands at 8 k-points, spin-polarised): 21 min on 32 vCPUs (AMD EPYC).", "PBEsol+U single point, 2 runs (39 atoms, 4 k-points, spin-polarised): 44 s to 2.0 min each on 4 vCPUs (AMD EPYC).", "PBEsol+U single point, 2 runs (39 atoms, 4 k-points, spin-polarised): 4.0 to 4.3 min each on 16 vCPUs (AMD EPYC).", "PBEsol+U search for the lowest filling of the orbitals (39 atoms, 4 k-points, spin-polarised, light settings): 16 min on 4 vCPUs (AMD EPYC).", "PBEsol+U single point, 2 runs (39 atoms, 4 k-points, spin-polarised): 23 to 77 s each on 4 vCPUs (AMD EPYC).", "PBEsol+U single point, with its SCF unconverged, 2 runs (39 atoms, 4 k-points, spin-polarised): 3.3 to 3.4 min each on 4 vCPUs (AMD EPYC).", "HSE06 single point with band energies (39 atoms, 16 k-points, bands at 8 k-points, spin-polarised): 3.5 min on 32 vCPUs (AMD EPYC).", "Together these used 17 vCPU-hours."]}}